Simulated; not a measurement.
{"formula": "BaRh2Ga2", "space_group": "Fddd", "property": "optical response and colour of a metal", "method": {"name": "r²SCAN", "program": "dft", "known_error": "In our tests on 21 metals, its reflectance near 633 nm missed the measured one by 4 percentage points in the median, but by 19 to 28 in copper, TiN and AuAl₂, and in an earlier test by 38 in VN."}, "notes": ["The spectrum is that of independent particles, without local fields or spin–orbit coupling. The free electrons' damping isn't calculated, but taken as 0.1 eV. The transitions between bands are smeared by 0.1 eV, and their lifetimes, which would smooth peaks and dips, are left out.", "A reflectance is a flat surface's at normal incidence, and the colour is that of its mirror reflection in daylight. They and ε are means over polarisations. The film is free-standing and has that mean ε, and the sunlight is AM1.5G. The sphere is far smaller than the wavelength, and a value for a range is a mean over photon energy."], "caution": "Some of these results are doubtful; see the notes after them.", "structure": {"origin_choice": 2, "cell": {"a": 6.045, "b": 10.695, "c": 13.329}, "sites": [["Ba", "8a", 0.125, 0.125, 0.125], ["Rh", "16g", 0.125, 0.125, 0.5051], ["Ga", "16f", 0.125, 0.449, 0.125]], "relaxed_in": "r²SCAN", "starting_structure": "a calculated one, made by putting other elements into a structure from the Materials Project or the Crystallography Open Database and relaxing it with the learned potential PET-OMat"}, "values": {"unscreened_plasma_energy_of_free_electrons_eV": null, "polarisation_of_plasmon_and_onset": "none, as they are those of the mean ε", "lowest_plasmon_eV": null, "interband_onset_eV": null, "reflectance_percent": {"450 nm": 45, "550 nm": 53, "633 nm": 54, "650 nm": 54}, "permittivity_at_633_nm": {"ε1": -0.33, "ε2": 20}, "interband_ε2": {"0.5 eV": 56, "0.75 eV": 43, "1 eV": 28, "1.25 eV": 23, "1.5 eV": 24, "2 eV": 20, "3 eV": 9.8, "5 eV": 5.0}, "plasmonic_quality_−ε1/ε2_at_633_nm": 0.02, "colour_CIELAB": {"L*": 78, "a*": -1, "b*": 8, "C*": 8}, "sunlight_absorbed_by_an_opaque_piece_percent": 47, "daylight_through_a_10_nm_film_percent": 29, "width_of_hyperbolic_range_eV": 0.0, "absorption_of_a_small_sphere_in_water_um2_per_um3": {"400 to 700 nm": 20, "700 to 1350 nm": 5.2}, "mean_interband_ε2_from_800_to_2500_nm": 33}, "ground_state": {"method": "r²SCAN", "program": "dft", "energy_above_hull_meV_per_atom": 0, "magnetic_order": "none"}, "notes_on_the_results": {"notes": ["In this method it is a semimetal, whose few free carriers depend on how the Fermi level is smeared. Their plasma energy comes out about 1.0 eV (0.9 along a, 1.0 along b and 1.1 along c), which is too rough to count as a value, and the plasmon gets none either.", "Up to 8 eV, the mean ε₂ of the transitions between bands has a local peak of 58 at 0.4 eV. It is already over 1 at 0.3 eV, the lowest energy that is looked at, so no onset is given.", "At 633 nm, by axis, ε is 4.1 + 17i along a, −0.33 + 22i along b and −4.8 + 22i along c. Depending on the polarisation, it reflects 48% along a, 55% along b and 59% along c, a contrast of 11 points.", "The absorption of a small sphere of it in water has no strong, clear peak between 0.5 and 5 eV, but rises to 56 μm² per μm³ by 5 eV. The sphere's plasmon needs ε₁ near −3.5 and a small ε₂.", "From 2.25 eV to 3.41 eV, ε₁ is negative for one polarisation and positive for another, and that is the widest of several such stretches. But to count as hyperbolic it has to be larger in size than ε₂ in both, and no such range is 0.05 eV wide. Within that stretch it comes nearest at 2.84 eV, where ε is 0.62 + 10i along a, 2.3 + 9.6i along b and −3.6 + 8.7i along c.", "The remaining notes are on the crystal's structure and ground state.", "The ground state's bands, in r²SCAN, touch or overlap only slightly, and that functional can close a real gap."]}, "run_times": {"this_property": ["r²SCAN single point with independent-particle optics (10 atoms, 7×7×7 k-mesh, 162 bands, k·p interpolation between the k-points): 2.2 min on 4 vCPUs (AMD EPYC)."]}}